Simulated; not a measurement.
{"formula": "Zr3Ti2Cu3", "space_group": "Immm", "property": "plasma frequency and Fermi velocity", "method": {"name": "r²SCAN", "program": "The DFT code and BoltzTraP2 26.3.1", "known_error": "In our tests on 28 metals, its plasma frequencies missed the measured ones by 13% in the median and were mostly too high, most of all in the magnets Fe and FeSn, at 1.7 and 2.6 times the measured."}, "notes": ["BoltzTraP2 interpolated the bands from 1728 irreducible k-points. The sums over the Fermi surface are at 300 K, without spin–orbit coupling. The plasma frequency is Drude's, unscreened. All electrons are taken to have one mean free path λ, which isn't calculated. Correlations that make electrons heavier are left out.", "These are the figures of the magnetic order that is given, and can change much with that order.", "The remaining notes are on the crystal's structure and ground state.", "r²SCAN can give a metal moments that are too large, or that the real one lacks, and can choose the wrong order."], "values": {"plasma_frequency_eV": 2.94, "rms_fermi_velocity_1e5_m_per_s": 2.57, "resistivity_times_mean_free_path_1e-16_ohm_m2": 15.7, "lowest_plasma_frequency_eV": 2.15, "highest_plasma_frequency_eV": 3.51, "resistivity_times_mean_free_path_along_best_axis_1e-16_ohm_m2": 11.7, "resistivity_times_mean_free_path_along_worst_axis_1e-16_ohm_m2": 28.1, "spin_polarisation_of_current_percent": -26}, "structure": {"cell": {"a": 3.23, "b": 4.552, "c": 18.857}, "sites": [["Zr", "2a", 0, 0, 0], ["Zr", "4j", 0.5, 0, 0.3768], ["Ti", "4i", 0, 0, 0.2413], ["Cu", "2c", 0.5, 0.5, 0], ["Cu", "4j", 0.5, 0, 0.1318]], "relaxed_in": "r²SCAN", "starting_structure": "a calculated one from the Alexandria database"}, "ground_state": {"method": "r²SCAN", "program": "dft", "energy_above_hull_meV_per_atom": 65, "magnetic_order": "ferrimagnetic"}, "notes_on_the_results": {"notes": ["The plasma frequency is 3.51 eV along a, 2.98 along b and 2.15 along c, with a root mean square of 2.94.", "The resistivity times λ is 11.7 × 10⁻¹⁶ Ω m² along a, 14.3 along b and 28.1 along c, with a harmonic mean of 15.7.", "The mean plasma frequency is 1.78 eV for the majority spin and 2.34 eV for the minority spin, which add in squares. In these sums the two spins have 0.34 and 0.53 states per eV and atom, with root-mean-square velocities of 2.48 and 2.62 × 10⁵ m/s. With one relaxation time, the current's spin polarisation is 26%, in favour of the minority spin."]}, "run_times": {"this_property": ["r²SCAN single point with band energies, 10 runs (8 atoms, 784 k-points, spin-polarised): from 19 s (bands at 103 k-points) to 53 s (bands at 320 k-points) on 16 vCPUs (AMD EPYC), summing to 5.3 min.", "BoltzTraP2, band interpolation and Boltzmann transport, 4 runs (8 atoms): from 4 s (16 bands, 103 irreducible k-points) to 20 s (17 bands, 1,728 irreducible k-points) on 4 vCPUs (AMD EPYC), summing to 38 s.", "Together these used 88 vCPU-minutes."]}}